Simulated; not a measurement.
{"formula": "V2WCr3", "space_group": "Cmmm", "property": "magnetic ground state among collinear orders", "method": {"name": "r²SCAN", "program": "dft", "known_error": "On metals of V to Ni other than oxides and halides in our tests, it told rightly whether a magnet has a net moment or is an antiferromagnet in 82 of 96, made strong magnets' net moments 14% too large on average, and gave moments to 13 of 22 that have no magnetic order. Its competing phases and elements may have used any of our builds. Put on one zero, their energies agreed within 0.13 meV per atom in nine of ten, but about one magnetic run in fifty ended in another state."}, "notes": ["The moments are spins alone, and a site's is that within a sphere whose radius is about 0.4 of its atom's shortest bond.", "A label such as Cr1 counts that element's sites, in the structure's order.", "The values with spin–orbit coupling rest on a further run, with no atom moved and the spins started along c. All the others leave it out.", "Moments that are too large can reverse the polarisation's sign, as they do in iron.", "r²SCAN puts the magnetic metals Cr, Fe and Co too low in energy beside many of their compounds, so one that has been made can seem unstable, most of all where that element is among its competing phases.", "In our tests r²SCAN made most magnetic metals' net moments too large, a few by over half. A weak moment can be several times too large, and even a large one may not be real."], "caution": "Some of these results are doubtful; see the notes after them.", "structure": {"cell": {"a": 4.205, "b": 12.53, "c": 2.97}, "sites": [["V", "4i", 0, 0.3316, 0], ["W", "2a", 0, 0, 0], ["Cr", "2c", 0.5, 0, 0.5], ["Cr", "4j", 0, 0.1685, 0.5]], "relaxed_in": "r²SCAN", "starting_structure": "a calculated one from the Alexandria database"}, "values": {"magnetic_order": "ferrimagnetic", "kind_of_order_is_decided_in_this_method": true, "net_moment_μB_per_formula_unit": 1.34, "magnetisation_T": 0.2, "site_moments_μB": {"V": -0.97, "W": -0.42, "Cr1": 1.16, "Cr2": 1.39}, "spin_polarisation_at_fermi_level_percent": -55, "with_spin_orbit": {"sizes_of_spin_moments_μB": {"V": 0.98, "W": 0.42, "Cr": {"from": 1.14, "to": 1.38}}, "net_spin_moment_μB_per_formula_unit": 1.29}, "without_it_on_the_same_k_points": {"sizes_of_spin_moments_μB": {"V": 0.97, "W": 0.43, "Cr": {"from": 1.15, "to": 1.38}}, "net_spin_moment_μB_per_formula_unit": 1.3}, "list_of_orders": [{"order": "the ground state's order (spins opposed in all of the Cr2–V pairs at 2.53 Å and all at 2.57 Å)", "energy_meV_per_magnetic_atom": 0}, {"order": "spins opposed in none of the Cr2–V pairs at 2.53 Å and all at 2.57 Å (0.2 μB on V and 0.4 μB on Cr)", "energy_meV_per_magnetic_atom": 15.2}, {"order": "no moments", "energy_meV_per_magnetic_atom": 15.3}]}, "ground_state": {"method": "r²SCAN", "program": "dft", "energy_above_hull_meV_per_atom": 80}, "notes_on_the_results": {"notes": ["By their coarse meshes of k-points, the list's energies can be several meV off.", "The polarisation is averaged over about 0.1 eV, and is negative since it favours the minority spin.", "Spins are opposed in all of the Cr2–V pairs at 2.53 Å and in all at 2.57 Å.", "This is the lowest state found from 36 collinear starts. The list's distances and energies, per V or Cr atom, are from rougher runs with fewer k-points, on the structure relaxed from parallel spins. Some spins of a parallel start turned over by themselves, so there is no relaxed parallel state to compare with."]}}